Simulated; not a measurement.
{"formula": "C15H13ClN4O4", "space_group": "P-1", "property": "effective masses", "method": {"name": "r²SCAN+rVV10 without spin–orbit coupling or phonons, as the bare bands' conductivity masses, averaged over each edge's carriers at 300 K", "program": "The DFT code and BoltzTraP2 26.3.1"}, "notes": ["A carrier's mass is the harmonic mean over directions.", "The distance to the next band is the least at one k-point, among the states within 0.1 eV of the edge.", "A density-of-states mass gives the effective density of states at 300 K, and can lie under the conductivity mass where a band isn't parabolic.", "Values are capped at 50 mₑ. A heavier mass is only rough, and the interpolation's noise can make it far too light.", "Coordinates of k are in the reciprocal axes of the conventional cell.", "The remaining notes are on the crystal's structure and ground state.", "In a crystal of molecules, the gap in r²SCAN+rVV10 was typically 35 to 45% narrower than by G₀W₀ in our tests."], "values": {"electron_mass_mₑ": 6.8, "electron_masses_by_direction_mₑ": {"at 7° from [11−1]": 3.1, "at 15° from [1−1−1]": 14, "at 8° from [101]": 22}, "electron_density_of_states_mass_mₑ": 5.6, "effective_density_of_conduction_states_at_300_K_per_cm3": 3.3e+20, "conduction_bottom_at": "zone-boundary point k = (0, 0.5, 0)", "distance_to_the_next_conduction_band_eV": 0.06, "hole_mass_mₑ": 4.8, "hole_masses_by_direction_mₑ": {"along b": 1.6, "at 15° from [10−1]": "over 50", "at 17° from [101]": "over 50"}, "hole_density_of_states_mass_mₑ": 8.1, "effective_density_of_valence_states_at_300_K_per_cm3": 5.8e+20, "valence_top_at": "zone-boundary point k = (0, 0, 0.5)", "distance_to_the_next_valence_band_eV": 0.13}, "structure": {"cell": {"a": 8.569, "b": 9.212, "c": 10.414, "alpha": 70.7, "beta": 71.98, "gamma": 85.5}, "sites": [["C", "2i", 0.004, 0.4677, 0.1778], ["C", "2i", 0.0488, 0.6209, 0.1422], ["C", "2i", 0.0622, 0.3565, 0.2781], ["C", "2i", 0.1501, 0.6556, 0.2109], ["C", "2i", 0.1615, 0.4032, 0.3416], ["C", "2i", 0.2074, 0.8127, 0.1763], ["C", "2i", 0.253, 0.7945, 0.4088], ["C", "2i", 0.2939, 0.0544, 0.0512], ["C", "2i", 0.3227, 0.0162, 0.1836], ["C", "2i", 0.3403, 0.198, 0.9487], ["C", "2i", 0.4002, 0.1172, 0.2196], ["C", "2i", 0.4084, 0.6497, 0.5714], ["C", "2i", 0.4202, 0.2984, 0.9834], ["C", "2i", 0.4183, 0.7281, 0.4236], ["C", "2i", 0.4507, 0.2585, 0.1155], ["H", "2i", 0.0039, 0.7108, 0.0657], ["H", "2i", 0.0319, 0.2357, 0.3073], ["H", "2i", 0.0776, 0.5647, 0.8701], ["H", "2i", 0.1585, 0.7045, 0.4551], ["H", "2i", 0.2084, 0.3195, 0.4213], ["H", "2i", 0.195, 0.9113, 0.9668], ["H", "2i", 0.2162, 0.8831, 0.4594], ["H", "2i", 0.3155, 0.2292, 0.8474], ["H", "2i", 0.4228, 0.0874, 0.3218], ["H", "2i", 0.4594, 0.4103, 0.9048], ["H", "2i", 0.4544, 0.6448, 0.3661], ["H", "2i", 0.5149, 0.3391, 0.1384], ["H", "2i", 0.5133, 0.8188, 0.3802], ["O", "2i", 0.0531, 0.0178, 0.6206], ["O", "2i", 0.1404, 0.8812, 0.8219], ["O", "2i", 0.1787, 0.152, 0.7232], ["O", "2i", 0.3365, 0.9925, 0.5957], ["N", "2i", 0.2054, 0.5492, 0.3095], ["N", "2i", 0.2211, 0.9253, 0.052], ["N", "2i", 0.2651, 0.8664, 0.2588], ["N", "2i", 0.3996, 0.5838, 0.689], ["Cl", "2i", 0.1776, 0.0117, 0.6892]], "relaxed_in": "r²SCAN+rVV10", "starting_structure": "a measured one from the Crystallography Open Database"}, "ground_state": {"method": "r²SCAN+rVV10", "program": "dft", "energy_above_hull_meV_per_atom": 461, "magnetic_order": "none"}, "notes_on_the_results": {"notes": ["Holes, whose edge lies at the zone-boundary point k = (0, 0, 0.5): 1.63 mₑ along b, 79 at 15° from [10−1] and 1300 at 17° from [101], with a harmonic mean of 4.80. Their density-of-states mass, with all bands and valleys, is 8.10 mₑ. At the edge's own wavevector, the next band lies 0.27 eV lower. Among the states within 0.1 eV of the edge, that vertical distance falls to about 0.13 eV.", "The remaining notes are on the crystal's structure and ground state.", "Its volume ends 7% smaller than in the measured structure from which it began. The calculation leaves out thermal and zero-point expansion."], "on_the_method": {"known_error": "We have no test on crystals of molecules or on bands as narrow as its electrons' and holes', whose masses depend strongly on the functional, and whose real carriers often hop as small polarons."}}, "run_times": {"this_property": ["r²SCAN+rVV10 single point with band energies, 5 runs (74 atoms, 12 k-points): from 27 s (bands at 42 k-points) to 2.8 min (bands at 297 k-points) on 16 vCPUs (Intel Xeon), summing to 7.8 min.", "BoltzTraP2, band interpolation and Boltzmann transport (74 atoms, 6 bands, 392 irreducible k-points): 4 s on 4 vCPUs (AMD EPYC).", "Together these used 2.1 vCPU-hours."]}}